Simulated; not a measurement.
{"formula": "KEu2MoO6", "space_group": "C2/m", "property": "electric field gradients and quadrupole couplings", "method": {"name": "r²SCAN", "program": "dft", "known_error": "In our tests on 74 crystals, none a known magnet or with a U, 83 quadrupole couplings lay typically 10% from the measured ones, but small ones can be far off, and in four salts with nearly degenerate d orbitals Fe's Mössbauer splittings were mostly 1.6 to 3 times too large."}, "notes": ["The gradients are for atoms at rest. Vzz is the tensor's principal value of largest size. A coupling is the size of eQVzz/h, for the isotope's tabulated quadrupole moment Q (Stone, IAEA, INDC(NDS)-0833, 2021). A site's number counts its element's sites in the structure's order.", "Spin–orbit coupling is left out, which can move the gradients at and beside Eu. In our tests it moved some heavy elements' by next to nothing, and Bi's in Bi₂Se₃ by over half.", "The gradients are those of the magnetic state, whose order, uneven filling of the orbitals or slight distortion can give a site a gradient or an asymmetry that the structure's symmetry forbids. Where it makes a site's atoms differ, the largest is given. An NQR line leaves out the hyperfine field of that order, which would split it.", "The remaining notes are on the crystal's structure and ground state.", "r²SCAN can make the volume of a compound of divalent Eu 5% too small. It also binds trivalent Eu too weakly, by about 0.6 eV for each Eu atom beyond its usual error, in our test against measurement.", "r²SCAN can choose the wrong magnetic order in a metal."], "caution": "Some of these results are doubtful; see the notes after them.", "structure": {"cell": {"a": 12.564, "b": 5.68, "c": 8.733, "beta": 106.15}, "sites": [["K", "4i", 0.1161, 0, 0.4768], ["Eu", "4i", 0.1273, 0, 0.9333], ["Eu", "4i", 0.4113, 0, 0.8006], ["Mo", "4i", 0.3428, 0, 0.2959], ["O", "4g", 0, 0.2501, 0], ["O", "4i", 0.3251, 0, 0.491], ["O", "8j", 0.0499, 0.2733, 0.7019], ["O", "8j", 0.2412, 0.2257, 0.174]], "relaxed_in": "r²SCAN", "starting_structure": "a guess, made by putting other elements into another crystal's structure, and relaxing or resizing it with learned potentials"}, "values": {"sites": {"K": {"Vzz_1e21_V_per_m2": 1.84, "asymmetry": 0.54, "Vzz_axis": "along c", "isotope": "39K", "quadrupole_coupling_size_MHz": 2.68, "highest_NQR_line_MHz": 1.4}, "Eu1": {"Vzz_1e21_V_per_m2": null}, "Eu2": {"Vzz_1e21_V_per_m2": null}, "Mo": {"Vzz_1e21_V_per_m2": 13.6, "asymmetry": 0.06, "isotope": "95Mo", "quadrupole_coupling_size_MHz": 7.22, "highest_NQR_line_MHz": 2.16}, "O1": {"Vzz_1e21_V_per_m2": null}, "O2": {"Vzz_1e21_V_per_m2": 2.96, "asymmetry": 0.4, "isotope": "17O", "quadrupole_coupling_size_MHz": 1.83, "highest_NQR_line_MHz": 0.534}, "O3": {"Vzz_1e21_V_per_m2": 4.22, "asymmetry": 0.39, "isotope": "17O", "quadrupole_coupling_size_MHz": 2.61, "highest_NQR_line_MHz": 0.762}, "O4": {"Vzz_1e21_V_per_m2": 4.11, "asymmetry": 0.73, "isotope": "17O", "quadrupole_coupling_size_MHz": 2.54, "highest_NQR_line_MHz": 0.703}}}, "ground_state": {"method": "r²SCAN", "program": "dft", "energy_above_hull_meV_per_atom": 0, "magnetic_order": "ferromagnetic", "kind_of_order_is_decided_in_this_method": false}, "notes_on_the_results": {"notes": ["In 10²¹ V/m², Vzz comes out as +5.06 (asymmetry 0.37) at Eu1 and −3.51 (asymmetry 0.16) at Eu2. That isn't given as a value, since the f shell isn't half full, and this calculation can't be relied on for which of its orbitals are filled.", "In 10²¹ V/m², Vzz comes out as −0.69 (asymmetry 0.92) at O1. That isn't given as a value, since it changes much with the k-points.", "At Mo, O2, O3 and O4, a coarser mesh of k-points may change the gradient by up to a quarter, or by 0.04 × 10²¹ V/m² where it is small.", "Where the asymmetry is near 1, Vzz's sign and axis say little.", "The remaining notes are on the crystal's structure and ground state.", "Its Eu has a moment of about 6 μB, which marks it as trivalent, or nearly so. The real trivalent ion has no moment in its ground state, since its orbital moment, which is left out here, cancels its spin. r²SCAN also puts its one empty majority-spin 4f level at or just above the Fermi level, which closes any real gap or makes it far too narrow.", "The magnetic order is undecided, since the lowest states are too close to rank with confidence.", "r²SCAN puts europium's filled 4f states too high, which often closes a gap, and then makes its magnetic order unreliable. In that functional the crystal's electrons nearly fill whole bands, so the real one may well be a semiconductor."]}, "run_times": {"this_property": ["r²SCAN single point with electric field gradients, 2 runs (20 atoms, spin-polarised): 6.6 min (288 k-points) and 12 min (720 k-points) on 16 vCPUs (Intel Xeon)."]}}